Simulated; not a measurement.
{"formula": "Ni15Zn4Al", "space_group": "P4/mmm", "property": "Bader charges", "method": {"name": "r²SCAN, with Bader's analysis of the density", "program": "our DFT code", "known_error": "In our tests on over 100 crystals, our DFT code's and VASP's mean charges of an element differed by 0.01 e in the median, and by about 0.3 e at most, in perchlorates, where our DFT code's match a calculation with all the electrons."}, "notes": ["Sites are numbered by element in the order of the structure's list, and are given only where an element's atoms differ by 0.05 e or more.", "A Bader charge is not an oxidation state: in a salt it's usually smaller, and in an alloy it also counts how the atoms share the space.", "Our own script averages the atoms' charges, and gives any maximum of the density on a bond between two like atoms of a non-metal or metalloid to those atoms.", "Electrons between the atoms, as in an electride, count as an atom's unless the density has a maximum there.", "The remaining notes are on the crystal's structure and ground state.", "r²SCAN can give a metal moments that are too large, or that the real one lacks, and can choose the wrong order."], "values": {"mean_charges_e": {"Ni": -0.22, "Zn": 0.32, "Al": 2.06}, "charges_of_unlike_sites_e": {"Ni1": -0.65, "Ni2": -0.11, "Ni3": -0.11, "Ni4": -0.11, "Ni5": -0.4, "Ni6": -0.11}, "mean_basin_volumes_Å3": {"Ni": 11.6, "Zn": 10.4, "Al": 4.9}}, "structure": {"cell": {"a": 3.531, "c": 17.659}, "sites": [["Ni", "1a", 0, 0, 0], ["Ni", "2e", 0, 0.5, 0.5], ["Ni", "2g", 0, 0, 0.1997], ["Ni", "2g", 0, 0, 0.4], ["Ni", "4i", 0, 0.5, 0.0995], ["Ni", "4i", 0, 0.5, 0.2999], ["Zn", "2h", 0.5, 0.5, 0.2001], ["Zn", "2h", 0.5, 0.5, 0.3999], ["Al", "1c", 0.5, 0.5, 0]], "relaxed_in": "r²SCAN", "starting_structure": "a calculated one from the Alexandria database"}, "ground_state": {"method": "r²SCAN", "program": "our DFT code", "energy_above_hull_meV_per_atom": 18, "magnetic_order": "ferromagnetic"}, "run_times": {"this_property": ["Our DFT code, r²SCAN single point with Bader charges (20 atoms, 1,014 k-points, spin-polarised): 81 s on 16 vCPUs (AMD EPYC)."]}}